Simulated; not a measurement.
{"property": "core-level binding energies and their shifts (XPS)", "surface": "bare amorphous InGaZnO₄", "species": "InMe2(dmp) ((3-dimethylaminopropyl)dimethylindium), after a reaction on the surface. It is split into C6H15InN (bonded to the surface's O) and CH3 (bonded to the surface's In). Within the adsorbate 1 In–C bond opened. Within the slab 1 In–O bond opened and 1 In–O bond formed.", "structure_from": "r²SCAN+rVV10 in our DFT code relaxed it, after a search with a learned potential. That search was for the whole adsorbate and met this product on the way, so other products may lie lower, and the barrier to it wasn't calculated. In that functional it lies at -2.69 eV from the clean slab and the free adsorbate.", "series": ["Core levels of the products of the adsorption of compounds of In on bare amorphous InGaZnO₄, changing the ligands"], "slab": "The slab was cut from a glass that the learned potential PET-MAD-S 1.6 quenched from the melt, and that r²SCAN+rVV10 relaxed to zero stress. Its lower part is held, and carries three split water molecules. That potential placed the water, and annealed the slab, and r²SCAN+rVV10 then chose among several forms. Here its cell has 51 O, 12 Zn, 13 In, 12 Ga, 24 H, 7 C and N in all, on 1.16 nm², which makes 0.86 of the added species per nm². This is one patch of 1.2 nm² of one glass, whose sites differ from each other and from other patches'.", "definition": "A binding energy is the energy that takes one electron out of that atom's core shell, with the other electrons relaxed and the nuclei held, as in the main line of an X-ray photoelectron spectrum (XPS). It counts from the clean face's vacuum level, with the substrate's own lines held where they are on the clean face, as spectra are aligned in practice. A measured spectrum counts from the sample's Fermi level, and so lies several eV lower, so it's the distances between the lines here, the substrate's included, that compare with one. A shift is this line less the other, so that a positive one is a higher binding energy. Its initial-state part is the change in the depth of the shell's Kohn–Sham level without a hole, and its final-state part is the rest, which is negative where the hole is better screened. Satellites, multiplets and vibrations are left out.", "method": "Plane-wave PAW DFT in VASP 6.6.1, in r²SCAN, HSE06 and PBEsol, all on that one structure, with a cutoff of 450 eV, real-space projectors, Gaussian smearing of 0.05 eV, the Γ point, and the Coulomb kernel cut off across the vacuum. The PAW files are O, Zn, In_d, Ga_d, H, C and N_GW. Each energy is the difference of two self-consistent total energies, with and without the hole (ΔSCF). The hole is spherical and has no spin, and the rest of the core is frozen. The runs have no spin. The electron leaves the slab. Our own classical correction turns the thin slab, with a hole in every cell, into a thick solid with one hole. It treats the hole as a charge in a layered dielectric (after Komsa and Pasquarello, Phys. Rev. Lett. 110, 095505, 2013), whose permittivity is the slab's own answer to a field in r²SCAN. With a hole the bands' fillings are held, with few or no empty bands, so VASP's warnings of too few bands and of their order are expected. The energy is minimised until a step gains under 3 meV, or for at most 16 steps (twice, if those still gain over 30), in PBEsol from the ground state's orbitals, and then in each other functional from the last one's. That aims at the state which grows out of the ground state, though where the hole pulls an empty level down, electrons can drift into it. Charges are Bader's, from critic2, and count the hole's own. They're only a rough guide to a shift, since a hole makes its atom's basin swell, and the border between two atoms of one element moves easily. So a species' gain of Bader electrons overstates what the hole draws from the slab, most of all where its atom is bonded to the surface. A bond here is a distance within about 0.4 Å of the sum of two covalent radii.", "scale": "The calculation gives only differences, so each functional is made to match one measured line of each element, which no shift depends on: In 3d5/2 at 443.9 eV from the Fermi level in indium (as given by the X-Ray Data Booklet), with HSE06 made to match r²SCAN on InMe3 gas instead; C 1s at 290.84 eV in CH4 gas (as given by Wang and Chong, 2025); N 1s at 405.52 eV in NH3 gas (as given by Jana and Herbert, 2023); O 1s at 539.9 eV in H2O gas (as given by Ozaki et al., 2016); Ga 2p3/2 at 1116.4 eV from the Fermi level in gallium (as given by the X-Ray Data Booklet), with HSE06 made to match r²SCAN on GaMe3 gas instead; Zn 2p3/2 at 1021.8 eV from the Fermi level in zinc (as given by the X-Ray Data Booklet), with HSE06 made to match r²SCAN on ZnMe2 gas instead. ", "known_errors": "Our lab check was on OH, water and small molecules on oxides, half of them on TiO₂. r²SCAN missed 14 measured shifts between two lines of one element in one sample by 0.30 eV on average, or 11% of their mean size (HSE06 by 0.31 eV and PBEsol by 0.29 eV), and by 1.1 at most, and had the right sign in 14 of the 14 of 0.2 eV or more. It missed 4 distances between lines of unlike elements by 0.34 eV on average, or 0.16% (HSE06 by 0.26 eV and PBEsol by 0.53 eV), and by 0.5 at most. That met our own marks. It had no case like this one, with such a species on this sort of substrate, so these values' errors may be larger. The scale of In, Ga and Zn is set in a metallic crystal, and carries over to other materials less well. On such scales r²SCAN's binding energies of gases were off from measurements by -0.1 to +0.1 eV for Sn, -1.2 to -0.3 eV for Ti, -1.1 to -0.3 eV for Cr, +0.3 to +0.4 eV for Fe and +0.2 to +0.9 eV for Co (at most 0.3%), and no other element was tested. A distance between such a line and another element's has that error too, and shifts between like compounds should be surer. On the molecules by which we chose the PAW files, r²SCAN's shifts differed on average from those of all-electron PySCF, whose whole core relaxes, by 0.04 eV for In (2%; 3 molecules; 0.08 eV in the final-state part alone), 0.05 eV for C (1%; 10 molecules; 0.03 eV in the final-state part alone), 0.04 eV for N (1%; 8 molecules; 0.02 eV in the final-state part alone), 0.03 eV for O (2%; 8 molecules; 0.05 eV in the final-state part alone), 0.04 eV for Ga (2%; 4 molecules; 0.29 eV in the final-state part alone) and 0.14 eV for Zn (6%; 3 molecules; 0.29 eV in the final-state part alone). In tests on a few insulators and semiconductors, a line moved by 0.03 eV on average and 0.16 at most with the holes twice as far apart, at the same coverage (21 holes, in PBEsol); by 0.03 eV on average and 0.10 at most with a thicker slab (9 holes, in PBEsol); by 0.01 eV on average and 0.08 at most with a finer k-mesh (15 holes, in PBEsol); by 0.03 eV on average and 0.13 at most with a cutoff of 600 eV and exact projectors (9 holes, in r²SCAN). Between our thin slabs of one compound, the distance of the substrate's own lines from each other varies by up to about 0.4 eV (0.7 in SrTiO₃). No shift of a surface species from a free molecule was checked against measurements, and such a one also has the error of the face's vacuum level. The lines are for this coverage, and include the field of the species in the other cells. In three PBEsol tests outside metals, a quarter of the coverage moved a line by 0.14 to 0.37 eV, or 14 to 27% of the species' change to the vacuum level. A line also depends on its structure: bonds 0.02 Å shorter moved one molecule's Hf 4f by 0.22 eV.", "substrate": {"about": "Its own lines are of a hole on one atom near the clean slab's middle, which is only 5 Å under its outermost atoms, moved by their initial-state shifts to the mean of that element's atoms there.", "binding_energy_eV": {"In 3d5/2": {"r²SCAN": 450.38, "HSE06": 450.5, "PBEsol": 450.19}, "Ga 2p3/2": {"r²SCAN": 1123.01, "HSE06": 1123.15, "PBEsol": 1122.76}, "Zn 2p3/2": {"r²SCAN": 1027.16, "HSE06": 1027.3, "PBEsol": 1027.0}, "O 1s": {"r²SCAN": 536.04, "HSE06": 536.05, "PBEsol": 536.09}}, "standard_deviation_of_those_atoms'_levels_in_r²SCAN_eV": {"In": 0.25, "Ga": 0.2, "Zn": 0.23, "O": 0.27}, "electronic_permittivity_in_the_slab's_middle_in_r²SCAN": 4.2, "change_of_the_vacuum_level_from_the_clean_face's_in_r²SCAN_eV": -1.26}, "lines": [{"line": "In 3d5/2", "atom": "In1", "which_is": "In in C6H15InN, bonded to 2 C and N, and to O of the surface", "atoms_like_it_with_itself": 1, "bond_lengths_ang": {"C": [2.15, 2.18], "N": [2.32], "surface O": [2.15]}, "height_over_the_clean_face's_outermost_heavy_atom_ang": 1.0, "binding_energy_eV": {"r²SCAN": 450.39, "HSE06": 450.44, "PBEsol": 450.25}, "shifts": [{"from": "the substrate's own line", "eV": {"r²SCAN": 0.0, "HSE06": -0.06, "PBEsol": 0.06}, "initial-state_part_in_r²SCAN_eV": -0.05, "final-state_part_in_r²SCAN_eV": 0.05}, {"from": "free InMe2(dmp)'s In bonded to 3 C and N", "eV": {"r²SCAN": 1.23, "HSE06": 1.28, "PBEsol": 1.09}, "initial-state_part_in_r²SCAN_eV": 2.09, "final-state_part_in_r²SCAN_eV": -0.86}], "in_r²SCAN": {"bader_charge_without_and_with_the_hole_e": [1.35, 1.72], "species'_gain_of_bader_electrons_with_the_hole": 0.15, "correction_for_the_hole's_images_already_included_eV": 3.02}}, {"line": "C 1s", "atom": "C2", "which_is": "C in CH3, bonded to 3 H, and to In of the surface", "atoms_like_it_with_itself": 1, "bond_lengths_ang": {"H": [1.09, 1.09, 1.09], "surface In": [2.17]}, "height_over_the_clean_face's_outermost_heavy_atom_ang": 0.8, "binding_energy_eV": {"r²SCAN": 289.5, "HSE06": 289.6, "PBEsol": 289.54}, "shifts": [{"from": "free InMe2(dmp)'s C bonded to 3 H and In", "eV": {"r²SCAN": 0.76, "HSE06": 0.82, "PBEsol": 0.68}, "initial-state_part_in_r²SCAN_eV": 1.86, "final-state_part_in_r²SCAN_eV": -1.1}], "in_r²SCAN": {"bader_charge_without_and_with_the_hole_e": [-0.34, -1.22], "species'_gain_of_bader_electrons_with_the_hole": 0.39, "correction_for_the_hole's_images_already_included_eV": 2.94}}, {"line": "N 1s", "atom": "N3", "which_is": "N in C6H15InN, bonded to 3 C and In", "atoms_like_it_with_itself": 1, "bond_lengths_ang": {"C": [1.47, 1.47, 1.48], "In": [2.32]}, "height_over_the_clean_face's_outermost_heavy_atom_ang": 0.8, "binding_energy_eV": {"r²SCAN": 405.75, "HSE06": 405.85, "PBEsol": 405.81}, "shifts": [{"from": "free InMe2(dmp)'s N bonded to 3 C and In", "eV": {"r²SCAN": 0.28, "HSE06": 0.31, "PBEsol": 0.18}, "initial-state_part_in_r²SCAN_eV": 1.31, "final-state_part_in_r²SCAN_eV": -1.03}], "in_r²SCAN": {"bader_charge_without_and_with_the_hole_e": [-1.17, -1.16], "species'_gain_of_bader_electrons_with_the_hole": 0.1, "correction_for_the_hole's_images_already_included_eV": 3.02}}, {"line": "C 1s", "atom": "C4", "which_is": "C in C6H15InN, bonded to 3 H and N", "atoms_like_it_with_itself": 2, "bond_lengths_ang": {"H": [1.09, 1.09, 1.1], "N": [1.47]}, "height_over_the_clean_face's_outermost_heavy_atom_ang": 1.7, "binding_energy_eV": {"r²SCAN": 291.68, "HSE06": 291.75, "PBEsol": 291.56}, "shifts": [{"from": "free InMe2(dmp)'s C bonded to 3 H and N", "eV": {"r²SCAN": 0.02, "HSE06": 0.08, "PBEsol": -0.07}, "initial-state_part_in_r²SCAN_eV": 0.97, "final-state_part_in_r²SCAN_eV": -0.95}], "in_r²SCAN": {"bader_charge_without_and_with_the_hole_e": [0.24, -0.8], "species'_gain_of_bader_electrons_with_the_hole": 0.11, "correction_for_the_hole's_images_already_included_eV": 3.09}}, {"line": "C 1s", "atom": "C5", "which_is": "C in C6H15InN, bonded to 3 H and In", "atoms_like_it_with_itself": 1, "bond_lengths_ang": {"H": [1.09, 1.09, 1.09], "In": [2.15]}, "height_over_the_clean_face's_outermost_heavy_atom_ang": 0.9, "binding_energy_eV": {"r²SCAN": 289.63, "HSE06": 289.72, "PBEsol": 289.62}, "shifts": [{"from": "free InMe2(dmp)'s C bonded to 3 H and In", "eV": {"r²SCAN": 0.89, "HSE06": 0.95, "PBEsol": 0.76}, "initial-state_part_in_r²SCAN_eV": 1.92, "final-state_part_in_r²SCAN_eV": -1.03}], "in_r²SCAN": {"bader_charge_without_and_with_the_hole_e": [-0.39, -1.2], "species'_gain_of_bader_electrons_with_the_hole": 0.1, "correction_for_the_hole's_images_already_included_eV": 3.01}}, {"line": "C 1s", "atom": "C6", "which_is": "C in C6H15InN, bonded to 2 H, N and C", "atoms_like_it_with_itself": 1, "bond_lengths_ang": {"H": [1.09, 1.1], "N": [1.48], "C": [1.53]}, "height_over_the_clean_face's_outermost_heavy_atom_ang": 1.3, "binding_energy_eV": {"r²SCAN": 291.44, "HSE06": 291.54, "PBEsol": 291.38}, "shifts": [{"from": "free InMe2(dmp)'s C bonded to 2 H, N and C", "eV": {"r²SCAN": 0.04, "HSE06": 0.1, "PBEsol": -0.05}, "initial-state_part_in_r²SCAN_eV": 1.04, "final-state_part_in_r²SCAN_eV": -1.0}], "in_r²SCAN": {"bader_charge_without_and_with_the_hole_e": [0.32, -0.77], "species'_gain_of_bader_electrons_with_the_hole": 0.1, "correction_for_the_hole's_images_already_included_eV": 3.06}}, {"line": "C 1s", "atom": "C7", "which_is": "C in C6H15InN, bonded to 2 H, C and In", "atoms_like_it_with_itself": 1, "bond_lengths_ang": {"H": [1.09, 1.09], "C": [1.53], "In": [2.18]}, "height_over_the_clean_face's_outermost_heavy_atom_ang": 2.4, "binding_energy_eV": {"r²SCAN": 289.62, "HSE06": 289.7, "PBEsol": 289.69}, "shifts": [{"from": "free InMe2(dmp)'s C bonded to 2 H, C and In", "eV": {"r²SCAN": 0.82, "HSE06": 0.87, "PBEsol": 0.74}, "initial-state_part_in_r²SCAN_eV": 1.81, "final-state_part_in_r²SCAN_eV": -0.99}], "in_r²SCAN": {"bader_charge_without_and_with_the_hole_e": [-0.34, -1.16], "species'_gain_of_bader_electrons_with_the_hole": 0.12, "correction_for_the_hole's_images_already_included_eV": 3.17}}, {"line": "C 1s", "atom": "C8", "which_is": "C in C6H15InN, bonded to 2 H and 2 C", "atoms_like_it_with_itself": 1, "bond_lengths_ang": {"H": [1.09, 1.09], "C": [1.53, 1.53]}, "height_over_the_clean_face's_outermost_heavy_atom_ang": 2.6, "binding_energy_eV": {"r²SCAN": 290.81, "HSE06": 290.88, "PBEsol": 290.8}, "shifts": [{"from": "free InMe2(dmp)'s C bonded to 2 H and 2 C", "eV": {"r²SCAN": 0.46, "HSE06": 0.5, "PBEsol": 0.37}, "initial-state_part_in_r²SCAN_eV": 1.31, "final-state_part_in_r²SCAN_eV": -0.85}], "in_r²SCAN": {"bader_charge_without_and_with_the_hole_e": [0.09, -1.05], "species'_gain_of_bader_electrons_with_the_hole": 0.11, "correction_for_the_hole's_images_already_included_eV": 3.21}}, {"line": "In 3d5/2", "atom": "In9", "which_is": "surface In bonded to 3 O, and to C of the species", "atoms_like_it_with_itself": 1, "bond_lengths_ang": {"O": [2.02, 2.11, 2.16], "species C": [2.17]}, "height_over_the_clean_face's_outermost_heavy_atom_ang": -0.5, "binding_energy_eV": {"r²SCAN": 449.94, "HSE06": 450.0, "PBEsol": 449.85}, "shifts": [{"from": "the substrate's own line", "eV": {"r²SCAN": -0.44, "HSE06": -0.5, "PBEsol": -0.34}, "initial-state_part_in_r²SCAN_eV": -0.5, "final-state_part_in_r²SCAN_eV": 0.06}], "in_r²SCAN": {"bader_charge_without_and_with_the_hole_e": [1.65, 2.07], "correction_for_the_hole's_images_already_included_eV": 2.82}}, {"line": "O 1s", "atom": "O10", "which_is": "surface O bonded to Ga and In, and to In of the species", "atoms_like_it_with_itself": 1, "bond_lengths_ang": {"Ga": [1.8], "In": [2.16], "species In": [2.15]}, "height_over_the_clean_face's_outermost_heavy_atom_ang": -0.8, "binding_energy_eV": {"r²SCAN": 536.06, "HSE06": 536.06, "PBEsol": 536.11}, "shifts": [{"from": "the substrate's own line", "eV": {"r²SCAN": 0.02, "HSE06": 0.01, "PBEsol": 0.03}, "initial-state_part_in_r²SCAN_eV": -0.07, "final-state_part_in_r²SCAN_eV": 0.09}], "in_r²SCAN": {"bader_charge_without_and_with_the_hole_e": [-1.29, -0.79], "correction_for_the_hole's_images_already_included_eV": 2.81}}, {"line": "In 3d5/2", "atom": "In11", "which_is": "surface In bonded to 5 O", "atoms_like_it_with_itself": 1, "bond_lengths_ang": {"O": [2.09, 2.11, 2.18, 2.2, 2.38]}, "height_over_the_clean_face's_outermost_heavy_atom_ang": -3.6, "binding_energy_eV": {"r²SCAN": 450.41, "HSE06": 450.51, "PBEsol": 450.18}, "shifts": [{"from": "the substrate's own line", "eV": {"r²SCAN": 0.03, "HSE06": 0.0, "PBEsol": -0.02}, "initial-state_part_in_r²SCAN_eV": 0.09, "final-state_part_in_r²SCAN_eV": -0.06}], "in_r²SCAN": {"bader_charge_without_and_with_the_hole_e": [1.92, 2.33], "correction_for_the_hole's_images_already_included_eV": 2.59}}, {"line": "O 1s", "atom": "O12", "which_is": "surface O bonded to Ga and 2 In", "atoms_like_it_with_itself": 1, "bond_lengths_ang": {"Ga": [1.85], "In": [2.08, 2.38]}, "height_over_the_clean_face's_outermost_heavy_atom_ang": -2.9, "binding_energy_eV": {"r²SCAN": 535.84, "HSE06": 535.87, "PBEsol": 535.88}, "shifts": [{"from": "the substrate's own line", "eV": {"r²SCAN": -0.2, "HSE06": -0.18, "PBEsol": -0.21}, "initial-state_part_in_r²SCAN_eV": 0.01, "final-state_part_in_r²SCAN_eV": -0.21}], "in_r²SCAN": {"bader_charge_without_and_with_the_hole_e": [-1.26, -0.79], "correction_for_the_hole's_images_already_included_eV": 2.62}}], "agreement_of_the_functionals": {"shifts_whose_sign_they_agree_on": 8, "shifts_whose_sign_they_disagree_on": 0, "other_shifts_within_0.1_eV_of_zero_in_one_or_more": 5, "their_mean_span": "0.12 eV, or 30% of the shifts' mean size"}, "clean_face's_top_atoms'_binding_energies_in_r²SCAN_eV": ["O bonded to Ga and In, 0.0 Å deep: 535.19", "In bonded to 4 O, 1.1 Å deep: 450.23", "O bonded to 2 Ga and Zn, 3.1 Å deep: 536.43", "O bonded to Zn and 2 Ga, 0.9 Å deep: 537.14", "O bonded to Ga, Zn and In, 2.0 Å deep: 536.06", "O bonded to Ga, Zn and In, 2.1 Å deep: 536.50", "O bonded to 3 Ga, 2.8 Å deep: 535.98", "O bonded to 3 Ga, 1.5 Å deep: 537.15", "O bonded to 2 Ga, 0.4 Å deep: 535.70"], "structure": {"about": "In Å, with z along the outward normal. The atoms with lines are numbered, and the rest of the species and the slab's nearest atoms follow.", "cell_ang": [[10.829, 0.0, 0.0], [0.318, 10.751, 0.0], [0.0, 0.0, 25.0]], "atoms": ["In1 0.00 0.00 0.00", "C2 -2.61 -3.06 -0.21", "N3 -0.31 2.29 -0.24", "C4 0.62 3.03 0.63", "C5 2.08 -0.52 -0.16", "C6 -1.71 2.43 0.23", "C7 -1.64 0.19 1.42", "C8 -1.95 1.69 1.54", "In9 -2.88 -1.35 -1.52", "O10 -0.96 -0.42 -1.87", "In11 -4.79 -1.29 -4.63", "O12 -3.87 0.78 -3.93", "H -2.19 -3.90 -0.76", "H -3.57 -3.35 0.22", "H -1.93 -2.80 0.60", "H 2.51 -0.72 0.82", "H 2.17 -1.41 -0.78", "H 2.63 0.30 -0.62", "C -0.18 2.76 -1.62", "H -2.52 -0.34 1.04", "H -1.39 -0.25 2.39", "H -3.00 1.84 1.81", "H -1.36 2.14 2.34", "H -2.36 1.99 -0.54", "H -1.95 3.50 0.32", "H 1.62 3.01 0.19", "H 0.65 2.58 1.62", "H 0.31 4.08 0.72", "H 0.84 2.59 -1.97", "H -0.41 3.83 -1.68", "H -0.88 2.21 -2.25", "Ga -0.18 -0.46 -3.50", "Ga -4.72 1.20 -2.34", "O -4.00 0.26 -1.03", "In -2.46 1.67 -5.16", "O -3.24 -1.22 -6.04", "O -3.31 -2.18 -3.41", "O -6.67 -0.28 -5.06", "O -6.13 -1.63 -2.91", "O 2.54 -6.55 -1.41", "O -2.51 -5.66 -2.73", "O -5.60 -3.34 -5.82", "O -6.68 1.22 -2.49", "Zn -1.14 -5.88 -4.09", "O -9.12 -0.79 -3.40", "O -0.57 0.86 -4.71", "O -5.25 1.84 -6.21", "Ga -7.36 -0.29 -3.31", "Zn -3.25 -4.03 -3.45", "O 0.76 -6.03 -4.10", "O -0.43 -2.04 -4.45", "Zn -6.45 -3.46 -3.08", "O -5.74 -1.26 -7.65", "O -4.98 3.05 -2.03", "Ga 2.11 -5.55 -2.89"]}, "run_times": ["the ground state of a slab in VASP, in PBEsol and then r²SCAN and then HSE06, with its answer to a field (120 atoms): 1,400 s on 16 vCPUs (AMD EPYC).", "a core hole of a slab in VASP, in PBEsol and then r²SCAN and then HSE06, 12 runs (120 atoms): 851 to 1,570 s each on 16 vCPUs (AMD EPYC, Intel Xeon)."]}